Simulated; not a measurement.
{"formula": "Y4Ga2O9", "space_group": "P2_1/c", "property": "point defect", "of": {"defect": "Mg on Y's site", "site": ["Y", "4e", 0.2741, 0.1001, 0.7995]}, "method": {"name": "r²SCAN supercell at one k-point, searched from several starting structures in PBEsol, relaxed in VASP, given its energies by single points in our DFT code, corrected for its size, and set against HSE06's band edges", "program": "VASP 6.6.1 for the supercells' structures, with our DFT code for their energies, our DFT code for the band edges and the permittivity, and pydefect 0.10.1 for the correction", "known_error": "Twenty-four acceptors' levels were 0.26 eV from measured ones on average, and mostly too deep, and localised holes were up to 0.8 eV too deep; formation energies were 0.5 eV off for Schottky and Frenkel pairs, nearly all in halides, and a like calculation of neutral oxygen vacancies was 0.8 eV off. All those tests but the oxygen vacancies' had VASP's energies for the supercells, and not our DFT code's. The cells weren't relaxed again in our DFT code, which would usually change the energies only slightly. A capture's relaxation and emission peak are more sensitive to that."}, "notes": ["The remaining notes are on the crystal's structure and ground state.", "The gap in r²SCAN is typically 20 to 30% too narrow, by our tests."], "caution": "Some of these results are doubtful; see the notes after them.", "values": {"host_band_gap_eV": 5.34, "stable_charges": null, "transition_levels": [{"charges": "+2/+1", "above_valence_band_eV": null, "below_conduction_band_eV": null}, {"charges": "+1/0", "above_valence_band_eV": null, "below_conduction_band_eV": null}, {"charges": "0/-1", "above_valence_band_eV": 1.32, "below_conduction_band_eV": 4.01, "kind": "hole localised at the defect"}], "formation_energy_with_fermi_level_at_valence_band_top_eV": {"+2": null, "+1": null, "0": 2.13, "-1": 3.45}, "formation_energy_with_fermi_level_in_mid_gap_eV": 0.78, "growth_for_these_energies": {"favours_the_defect": "most", "chemical_potentials_from_elements_at_0_K_eV": {"Mg": -4.85, "Y": -8.03}, "in_equilibrium_with": ["the phases into which the crystal would decompose, in its place", "O₂ gas at 1000 K and 1 bar", "solid Y₂O₃ from the Materials Project", "solid MgO from the Materials Project"]}, "unpaired_electrons": {"+2": null, "+1": 0, "0": 1, "-1": 0}, "capture_of_a_carrier": {"charge_before": 0, "captures": "electron", "zero_phonon_line_eV": 4.01, "relaxation_energy_eV": 1.39, "mean_phonon_energy_meV": 49, "huang_rhys_factor": 28.6, "classical_barrier_to_nonradiative_capture_eV": 1.23, "emission_peak_if_radiative_eV": 2.62, "emission_width_at_300_K_eV": 0.71}}, "structure": {"cell": {"a": 7.359, "b": 10.535, "c": 11.307, "beta": 107.87}, "sites": [["Y", "4e", 0.0841, 0.115, 0.4095], ["Y", "4e", 0.236, 0.6183, 0.7201], ["Y", "4e", 0.2741, 0.1001, 0.7995], ["Y", "4e", 0.4079, 0.6309, 0.058], ["Ga", "4e", 0.0851, 0.6729, 0.3914], ["Ga", "4e", 0.4463, 0.1678, 0.1209], ["O", "4e", 0.0251, 0.5149, 0.3266], ["O", "4e", 0.0351, 0.2345, 0.7478], ["O", "4e", 0.1179, 0.7393, 0.5455], ["O", "4e", 0.1882, 0.0058, 0.6052], ["O", "4e", 0.3136, 0.2356, 0.9719], ["O", "4e", 0.3213, 0.7315, 0.387], ["O", "4e", 0.3342, 0.0009, 0.3915], ["O", "4e", 0.4333, -0.0018, 0.141], ["O", "4e", 0.4783, 0.2467, 0.7688]], "relaxed_in": "r²SCAN", "starting_structure": "a calculated one from the Materials Project"}, "ground_state": {"method": "r²SCAN", "program": "our DFT code", "energy_above_hull_meV_per_atom": 29, "magnetic_order": "none"}, "notes_on_the_results": {"notes": ["Charges from +3 to −1 were calculated, in a supercell of 120 atoms whose images lie 11.4 Å apart. There, at one mean-value k-point, away from Γ, VASP relaxed 18 defect structures with PBEsol, and then, with r²SCAN, the best at each charge that the defect held. A relaxation stops, often at its first step in the second functional, once it is predicted to gain under 4 meV more in the first or 8 meV in the second, and that gain is counted. One that runs out of steps may have up to 50 meV left. The size correction (after Kumagai and Oba) uses a static permittivity of 12.8 to 14.7 by axis. Of three sites it is on the one that is lowest at a charge of −1, by 0.04 and 0.17 eV in PBEsol. Its other charges were started only there, and on another site its levels may differ. Of the four sites that Y has, only three were calculated.", "Aligned by the mean electrostatic potential, HSE06's valence-band top lies 0.76 eV below r²SCAN's, and its conduction-band bottom 0.31 eV above r²SCAN's, whose gap is 4.26 eV with the supercell's settings. Unless it is said below, a deep level stays put while those edges move, so its depth changes by that edge's shift.", "The formation energies and levels are from single points in our DFT code with r²SCAN, at the same k-point, on the structures that VASP relaxed: the perfect cell's and the defect's at charges of +3, +2, +1, 0 and −1, and also as the trapped hole distorts it. The elements' energies are our DFT code's too, as the chemical potentials are. The structures, the spins, the orbitals that decide which states count and the relaxation that follows a capture are VASP's. So are r²SCAN's own gap and band edges above, and the energy by which the perfect crystal traps a carrier, which therefore compares only roughly with the energies here.", "At the level (0/−1) the hole is localised on a single O (one with 1 Ga, 1 Mg and 2 Y neighbours). Its energy is taken from the orbital that it empties, in the distorted cell with that orbital filled, since r²SCAN would spread it out, and moves with the valence-band top from r²SCAN to HSE06.", "At a charge of −1, it has 6 O at 2.02 to 2.37 Å, where Y had 6 O at 2.19 to 2.36 Å. At a charge of +2, with one unpaired electron and 82% of the atoms' spin on two O, it has 6 O at 1.95 to 2.49 Å, where Y had 6 O at 2.19 to 2.36 Å, and lies 0.5 Å off the site, and 2 O atoms have moved 1.2 to 1.4 Å off their sites, and two O have formed a bond of 1.45 Å. At a charge of 0 the defect has the localised hole. 77% of its orbital is on one O, with 7% on another O nearby. The first O's bond to Ga, of 1.81 Å, lengthens by 0.04 Å, its 2 bonds to Y, of 2.22 to 2.48 Å, lengthen by between 0.16 and 0.55 Å, and its bond to Mg, of 2.35 Å, lengthens by 0.14 Å. The O moves 0.36 Å relative to those neighbours.", "These energies put the crystal 29 meV per atom above its competing phases of other formulas, which is within the functional's error, so it is taken as level with them, which narrows the chemical potentials' range or fixes them.", "At a charge of 0 the defect can capture an electron from the conduction-band bottom, which frees 4.01 eV. The atoms then move, by 4.0 amu^½ Å in mass-weighted distance, and give 1.39 eV to phonons, so the emission peaks at 2.62 eV. Of that relaxation, 0.34 eV is the correction for the cell's size, mostly for the ions' polarisation beyond it. The motion and its forces are only those within the cell. By the forces that set off that motion, the phonons' mean energy is 49 meV, and so the Huang–Rhys factor is 29. That makes the band 0.61 eV wide at half its height in the cold, and 0.71 eV at 300 K. The two states' parabolas cross 1.2 eV up, which is the classical barrier to capture without light. Any error in HSE06's gap passes into these energies. Stiff modes rule the phonons' mean energy, so the Huang–Rhys factor is a lower bound. The electron is taken from its band's edge, though by this method it first traps itself in this crystal, by 0.65 eV, which would lower the zero-phonon line by as much. In our tests in GaN, this method's emission peaks were 0.15 to 0.9 eV too low.", "The closed shell at a charge of +1 came out unstable beside a stable open one, from whose structure it wasn't started. So a lower form or spin of it may have been missed, and its energy and levels aren't settled. By this method a hole also traps itself in the perfect crystal, by 0.83 eV, so no more than the rest of its depth binds it to the defect.", "These numbers aren't settled, and are only for information. With the Fermi level at the valence-band top, the formation energy came out at 2.21 eV at a charge of +1.", "O₂ is taken as no richer than at 1000 K and 1 bar, and all else is at 0 K. With the Fermi level less than 1.88 eV below the conduction-band bottom its energy is below zero, so it would form until it had pushed the Fermi level back.", "Its structure at a charge of +1 isn't described here, and may differ by bonds that are broken or made. Only the nearest neighbours are listed, so longer bonds may be left out. HSE06 often makes so wide a gap too narrow, by a few tenths of an eV or, in the widest, by over 2 eV, so levels may lie further from one edge or both than is given, and one just inside the true gap may be missed. The edges' error also passes into the formation energies of charged states, and of those with a shallow or localised carrier.", "With two or more holes, this defect may have a lower structure than the search found, since two O atoms can then bond, and not every pair was tried. So the values that this is likeliest to change aren't given, and the others are for the structures that were found."]}, "run_times": {"this_property": ["Our DFT code, r²SCAN single point (60 atoms, 12 k-points): 13 s on 16 vCPUs (Intel Xeon).", "Our DFT code, HSE06 single point with band energies (60 atoms, 6 k-points, bands at 1 k-point): 2.7 min on 32 vCPUs (Intel Xeon).", "Our DFT code, r²SCAN single point with band energies (60 atoms, 24 k-points, bands at 4 k-points): 22 s on 16 vCPUs (Intel Xeon).", "Our DFT code, r²SCAN DFPT Γ-point phonons, permittivity and Born charges with their ground state (60 atoms, 12 k-points, further k-points of its own for the field's response): 8.4 min on 16 vCPUs (Intel Xeon).", "pydefect, finite-size charge corrections, 29 runs: 2 to 5 s each on 4 vCPUs, summing to 87 s.", "Our DFT code, r²SCAN single point, 7 runs (120 atoms, 1 k-point): from 36 s (charged cell) to 3.6 min (spin-polarised) on 4 vCPUs (Intel Xeon), summing to 15 min.", "Our DFT code, r²SCAN single point with band energies (60 atoms, 24 k-points, bands at 12 k-points): 87 s on 4 vCPUs (Intel Xeon).", "Its runs, timed or not, include those on the perfect crystal, and any on an element, but not those behind its hull of competing phases."]}}